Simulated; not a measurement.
{"formula": "C7H8BiBr3Te", "space_group": "P2_1/c", "property": "spin–orbit splittings at the band edges", "method": {"name": "r²SCAN with spin–orbit coupling", "program": "dft", "known_error": "In our tests on 11 semiconductors with no atom heavier than tellurium, r²SCAN's split-off energies were typically 5% under the measured ones (in Carrier and Wei, arXiv:cond-mat/0403409), while its gaps are usually too narrow, and its spin splittings have had only one test against measurement (Sakano et al., arXiv:1205.3005)."}, "notes": ["The bands, and so the gap, were made self-consistent with spin–orbit coupling, with no atom moved.", "The crystal has an inversion, which with time reversal keeps every level twofold, so no band's spins are split.", "Coordinates of k are in the reciprocal axes of the conventional cell.", "The remaining notes are on the crystal's structure and ground state.", "Without spin–orbit coupling, the gap in r²SCAN+rVV10 of a compound of Pb, Bi or Po can be far wider than the real one, as it is in PbTe and Bi₂Te₃.", "With spin–orbit coupling a gap in r²SCAN+rVV10 is usually too narrow, so it needn't be nearer the real one than the gap without."], "caution": "The crystal's structure or ground state is in some doubt; see the notes after the results.", "structure": {"cell": {"a": 8.417, "b": 6.745, "c": 22.68, "beta": 100.33}, "sites": [["Bi", "4e", 0.0197, 0.2437, 0.4475], ["C", "4e", 0.1391, 0.621, 0.3335], ["C", "4e", 0.256, 0.2135, 0.2812], ["C", "4e", 0.2916, 0.0619, 0.2441], ["C", "4e", 0.3389, 0.2223, 0.3401], ["C", "4e", 0.4074, 0.58, 0.7656], ["C", "4e", 0.4558, 0.0814, 0.362], ["C", "4e", 0.4893, 0.5702, 0.8245], ["H", "4e", 0.0372, 0.5275, 0.3148], ["H", "4e", 0.2069, 0.668, 0.2994], ["H", "4e", 0.1657, 0.1775, 0.7635], ["H", "4e", 0.1005, 0.7517, 0.8567], ["H", "4e", 0.2295, 0.0555, 0.198], ["H", "4e", 0.4186, 0.1785, 0.6586], ["H", "4e", 0.4331, 0.698, 0.7363], ["H", "4e", 0.4779, 0.589, 0.0923], ["Te", "4e", 0.2981, 0.0461, 0.8987], ["Br", "4e", 0.1018, 0.6087, 0.1627], ["Br", "4e", 0.1788, 0.0887, 0.069], ["Br", "4e", 0.2378, 0.5829, 0.9815]], "relaxed_in": "r²SCAN+rVV10", "starting_structure": "a measured one from the Crystallography Open Database"}, "values": {"r²SCAN_gap_without_the_coupling_eV": 2.8, "r²SCAN_gap_with_the_coupling_eV": 2.24, "valence_top_at": "zone-boundary point k = (0.5, 0.5, −0.5)", "conduction_bottom_at": "Γ", "valence_spin_splitting_meV": 0, "valence_spin_splitting_coefficient_α_eV_Å": 0, "conduction_spin_splitting_meV": 0, "conduction_spin_splitting_coefficient_α_eV_Å": 0}, "ground_state": {"method": "r²SCAN+rVV10", "program": "dft", "energy_above_hull_meV_per_atom": 131, "magnetic_order": "none"}, "notes_on_the_results": {"notes": ["Without the coupling, neither edge is a threefold level that lies clear of the other bands, so no split-off energy is given.", "The remaining notes are on the crystal's structure and ground state.", "The ground state's band edges weren't searched for again with spin–orbit coupling, so its gap with that may be too wide."]}, "run_times": {"this_property": ["r²SCAN single point, 2 runs (80 atoms): 15 s (12 k-points) and 21 s (36 k-points) on 16 vCPUs (AMD EPYC).", "r²SCAN single point with band energies, 6 runs (80 atoms, 12 k-points): from 22 s (bands at 10 k-points) to 48 s (bands at 56 k-points) on 16 vCPUs (AMD EPYC), summing to 3.1 min.", "r²SCAN+SOC single point with band energies (80 atoms, 12 k-points, with a search for the band edges over many further k-points): 61 s on 16 vCPUs (AMD EPYC).", "Together these used 76 vCPU-minutes."]}}